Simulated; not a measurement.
{"formula": "Sc4CoPt3", "space_group": "Pmmm", "property": "magnetocrystalline anisotropy and orbital moments", "method": {"name": "r²SCAN with spin–orbit coupling, in the projected form, by second variation, summed by tetrahedra", "program": "dft", "known_error": "On 20 ferromagnetic metals in our tests, given their measured structures and orders, it had the measured easy direction for 16 and the anisotropy constant within a factor of two for 10, but another order can reverse its sign. r²SCAN has no unique form for spins that can tilt. On 60 random magnets with small cells, in the DFT code but with smearing, older PAW data and coarser k-meshes, the spin–orbit part in its multicollinear form, which we trust less, differed from the projected form's by a median of 21%, and had the other sign for 6. In the projected form, second variation came within 10% of self-consistent runs for 56 of the 58 of those that had both."}, "notes": ["With so heavy an element, second variation can be a third off a self-consistent result.", "The anisotropy is for 0 K, and includes the dipolar energy. We haven't tested the orbital moments against measurements.", "An element's sites are numbered as they come in the structure.", "The remaining notes are on the crystal's structure and ground state.", "r²SCAN puts the magnetic metals Cr, Fe and Co too low in energy beside many of their compounds, so one that has been made can seem unstable, most of all where that element is among its competing phases.", "r²SCAN can give a metal moments that are too large, or that the real one lacks, and can choose the wrong order."], "structure": {"cell": {"a": 3.316, "b": 4.565, "c": 9.122}, "sites": [["Sc", "1a", 0, 0, 0], ["Sc", "1c", 0, 0, 0.5], ["Sc", "2r", 0, 0.5, 0.2436], ["Co", "1f", 0.5, 0.5, 0], ["Pt", "1h", 0.5, 0.5, 0.5], ["Pt", "2s", 0.5, 0, 0.2494]], "relaxed_in": "r²SCAN", "starting_structure": "a calculated one from the Alexandria database"}, "values": {"anisotropy_constant_MJ_per_m3": 0.19, "anisotropy_energy_meV_per_magnetic_atom": 0.17, "easy_axis": "c", "hard_axis": "a", "direction_is_clear_of_the_k_point_error": false, "orbital_moments_μB": {"spins along c": {"Sc1": -0.005, "Sc3": -0.004, "Co": 0.055, "Pt2": 0.019}, "spins along b": {"Sc1": 0.0, "Sc3": -0.001, "Co": 0.054, "Pt2": 0.019}}}, "ground_state": {"method": "r²SCAN", "program": "dft", "energy_above_hull_meV_per_atom": 8, "magnetic_order": "antiferromagnetic"}, "notes_on_the_results": {"notes": ["In the calculated order, spins are parallel out to 8.05 Å, and opposed in half of the Co–Co pairs at 9.13 Å and in half at 9.71 Å. The real crystal's pattern can be another.", "Spin–orbit coupling is added to the collinear state by second variation. In r²SCAN the spin moments within atomic spheres are Sc1 ±0.14, Sc3 ±0.09, Co ±1.64, Pt2 ±0.09 μB.", "The easiest direction comes out as c. Spins along b cost 0.166 meV per magnetic atom more, and along a, the hardest, 2.361. The barrier between the first two is K = 0.193 MJ/m³, to within about 0.124 from the k-points and how they are summed. K is too near its error, so which direction is easier isn't settled.", "In meV per magnetic atom, the energy along b less that along c is made of +0.206 from spin–orbit coupling in second variation with smearing, −0.033 from removing the smearing and −0.007 from the dipolar fields between the atoms (without a sample's shape). Half the change in each element's spin–orbit energy is Sc −0.004, Co +0.018, Pt +0.131. That splits what two elements cause together equally between them, and would add up to the first part if second order were exact.", "Orbital moments are means over a site's atoms, projected on orthogonalised (Löwdin) atomic orbitals, in second variation, and positive where parallel to the atom's spin.", "The dipolar part is summed over the spin density of the run without spin–orbit coupling. It leaves out each atom's field on itself, taking an atom to be all the points that lie nearest to it.", "In its projected form, r²SCAN sees the spin density only along the direction that is being tested, so a tilt of the spins away from that direction has no exchange field.", "The finest k-mesh has 4,536 points. The directions' energies are summed on it by tetrahedra, which have no smearing but converge more slowly with the k-mesh. The density, the spin and orbital moments and the elements' shares have a Gaussian smearing of 0.1 eV. The PAW data and the cutoff, of 627 eV, are the defaults of the DFT code."]}, "run_times": {"this_property": ["r²SCAN single point (16 atoms, 168 k-points, spin-polarised): 62 s on 8 vCPUs (Intel Xeon).", "NumPy and SciPy, dipolar sum over the spin density: 9 s on 8 vCPUs (Intel Xeon).", "r²SCAN single point with force-theorem magnetic anisotropy, continued from the converged state, 2 runs (16 atoms, 168 k-points, spin-polarised): 8.1 min (1,344-point k-mesh for the non-self-consistent bands) and 19 min (4,536-point k-mesh for the non-self-consistent bands) on 8 vCPUs (Intel Xeon).", "Together these used 3.7 vCPU-hours."]}}